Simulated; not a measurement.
{"formula": "Ca3TcO6", "space_group": "R-3", "property": "electric field gradients and quadrupole couplings", "method": {"name": "r²SCAN", "program": "dft", "known_error": "In our tests on 74 crystals, none a known magnet or with a U, 83 quadrupole couplings lay typically 10% from the measured ones, but small ones can be far off, and in four salts with nearly degenerate d orbitals Fe's Mössbauer splittings were mostly 1.6 to 3 times too large."}, "notes": ["The gradients are for atoms at rest. Vzz is the tensor's principal value of largest size. A coupling is the size of eQVzz/h, for the isotope's tabulated quadrupole moment Q (Stone, IAEA, INDC(NDS)-0833, 2021). A site's number counts its element's sites in the structure's order.", "The remaining notes are on the crystal's structure and ground state.", "r²SCAN can choose the wrong magnetic order, or give one to a crystal that really has none."], "caution": "Some of these results are doubtful; see the notes after them.", "values": {"sites": {"Ca": {"Vzz_1e21_V_per_m2": -2.45, "asymmetry": 0.33, "isotope": "43Ca", "quadrupole_coupling_size_MHz": 2.41, "highest_NQR_line_MHz": 0.512}, "Tc1": {"Vzz_1e21_V_per_m2": 10.1, "asymmetry": 0.03, "isotope": "99Tc", "quadrupole_coupling_size_MHz": 31.5, "highest_NQR_line_MHz": 5.25}, "Tc2": {"Vzz_1e21_V_per_m2": 9.42, "asymmetry": 0.08, "isotope": "99Tc", "quadrupole_coupling_size_MHz": 29.4, "highest_NQR_line_MHz": 4.9}, "O1": {"Vzz_1e21_V_per_m2": -3.93, "asymmetry": 0.86, "isotope": "17O", "quadrupole_coupling_size_MHz": 2.44, "highest_NQR_line_MHz": 0.659}, "O2": {"Vzz_1e21_V_per_m2": 3.83, "asymmetry": 0.92, "Vzz_axis": "towards a neighbouring Tc", "isotope": "17O", "quadrupole_coupling_size_MHz": 2.37, "highest_NQR_line_MHz": 0.634}}}, "structure": {"cell": {"a": 9.341, "c": 10.888}, "sites": [["Ca", "18f", 0.0425, 0.27, 0.2035], ["Tc", "3a", 0, 0, 0], ["Tc", "3b", 0, 0, 0.5], ["O", "18f", 0.0268, 0.178, 0.8966], ["O", "18f", 0.0268, 0.1848, 0.4036]], "relaxed_in": "r²SCAN", "starting_structure": "a calculated one from the Alexandria database"}, "ground_state": {"method": "r²SCAN", "program": "dft", "energy_above_hull_meV_per_atom": 0, "magnetic_order": "ferromagnetic"}, "notes_on_the_results": {"notes": ["By Löwdin's projections, O1's p orbital along the axis of Vzz holds 1.73 electrons, and the two across it 1.62 each on average; O2's p orbital along the axis of Vzz holds 1.59 electrons, and the two across it 1.69 each on average. These counts move charge from anions to cations, so they compare only between sites with like neighbours, and to about 0.03 electron. In our tests an imbalance of under 0.2 electron followed the gradient poorly.", "The gradients are those of the magnetic state, whose order, uneven filling of the orbitals or slight distortion can give a site a gradient or an asymmetry that the structure's symmetry forbids. Where it makes a site's atoms differ, the largest is given. Vzz runs from −3.93 to +0.93 at O1, from +1.23 to +3.83 at O2 and from −2.45 to −1.66 at Ca. An NQR line leaves out the hyperfine field of that order, which would split it.", "Where the asymmetry is near 1, Vzz's sign and axis say little.", "The remaining notes are on the crystal's structure and ground state.", "A distortion to a lower symmetry strains the crystal by up to 0.7% and shifts atoms by up to 0.04 Å, which is averaged out in the structure that is given.", "Without a U, the gap in r²SCAN of a compound with moments on an open d shell can be several times too narrow."]}, "run_times": {"this_property": ["r²SCAN single point with electric field gradients (20 atoms, 128 k-points, spin-polarised): 25 s on 16 vCPUs (AMD EPYC).", "r²SCAN single point (20 atoms, 128 k-points, spin-polarised): 81 s on 16 vCPUs (Intel Xeon).", "Together these used 28 vCPU-minutes."]}}